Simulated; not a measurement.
{"formula": "GaVO4", "space_group": "C2/m", "property": "point defect", "of": {"defect": "Co on Ga's site"}, "method": {"name": "r²SCAN supercell at one k-point, searched from several starting structures in PBEsol, relaxed in VASP, given its energies by single points in our DFT code, corrected for its size, and set against HSE06's band edges", "program": "VASP 6.6.1 for the supercells' structures, with our DFT code for their energies, our DFT code for the band edges and the permittivity, and pydefect 0.10.1 for the correction", "known_error": "Twenty-nine levels of Ti to Cu, nearly all in tetrahedral semiconductors, were 0.2 eV from measured ones on average, but both in gaps of over 3.5 eV were 0.8 too high; formation energies were 0.5 eV off for Schottky and Frenkel pairs, nearly all in halides, and a like calculation of neutral oxygen vacancies was 0.8 eV off. All those tests but the oxygen vacancies' had VASP's energies for the supercells, and not our DFT code's. The cells weren't relaxed again in our DFT code, which would usually change the energies only slightly. A capture's relaxation and emission peak are more sensitive to that."}, "notes": ["Charges from +4 to −2 were calculated, in a supercell of 96 atoms whose images lie 9.8 Å apart. There, at one mean-value k-point, away from Γ, VASP relaxed 35 defect structures with PBEsol, and then, with r²SCAN, the best at each charge that the defect held. A relaxation stops, often at its first step in the second functional, once it is predicted to gain under 4 meV more in the first or 8 meV in the second, and that gain is counted. One that runs out of steps may have up to 50 meV left. The size correction (after Kumagai and Oba) uses a static permittivity of 16 to 75 by axis.", "The remaining notes are on the crystal's structure and ground state.", "In our tests on thirteen oxides of pentavalent V, the gap in r²SCAN was from 13% narrower than the measured one to 30% wider, and more often wider."], "caution": "Some of these results are doubtful; see the notes after them.", "structure": {"cell": {"a": 12.028, "b": 3.615, "c": 6.548, "beta": 107.58}, "sites": [["Ga", "4i", 0.1991, 0, 0.3076], ["V", "4i", 0.0996, 0, 0.7348], ["O", "4i", 0.0488, 0, 0.3491], ["O", "4i", 0.1366, 0, 0.9978], ["O", "4i", 0.2557, 0, 0.6515], ["O", "4i", 0.3712, 0, 0.3046]], "relaxed_in": "r²SCAN", "starting_structure": "a calculated one from the Alexandria database"}, "values": {"host_band_gap_eV": 3.71, "stable_charges": [3, 2, 1, 0, -1], "further_charges_may_be_stable": true, "transition_levels": [{"charges": "+3/+2", "above_valence_band_eV": 0.66, "below_conduction_band_eV": 3.05}, {"charges": "+2/+1", "above_valence_band_eV": 0.81, "below_conduction_band_eV": 2.9}, {"charges": "+1/0", "above_valence_band_eV": 1.35, "below_conduction_band_eV": 2.35}, {"charges": "0/-1", "above_valence_band_eV": 2.58, "below_conduction_band_eV": 1.13}], "formation_energy_with_fermi_level_at_valence_band_top_eV": {"+4": -1.55, "+3": -2.54, "+2": -1.87, "+1": -1.06, "0": 0.29, "-1": 2.88}, "formation_energy_with_fermi_level_in_mid_gap_eV": 0.29, "growth_for_these_energies": {"favours_the_defect": "most", "chemical_potentials_from_elements_at_0_K_eV": {"Co": -1.74, "Ga": -3.57}, "in_equilibrium_with": ["the phases into which the crystal would decompose, in its place", "O₂ gas at 1000 K and 1 bar", "solid Ga₂O₃ from the Materials Project", "solid GaV₃O₉ from Alexandria", "solid CoV₂O₆ from the Materials Project"]}, "unpaired_electrons": {"+3": 3, "+2": 2, "+1": 1, "0": 0, "-1": 3}, "capture_of_a_carrier": {"charge_before": 1, "captures": "electron", "zero_phonon_line_eV": 2.36, "relaxation_energy_eV": 0.51, "mean_phonon_energy_meV": 86, "huang_rhys_factor": null, "classical_barrier_to_nonradiative_capture_eV": null, "emission_peak_if_radiative_eV": 1.84, "emission_width_at_300_K_eV": 0.51}}, "ground_state": {"method": "r²SCAN", "program": "our DFT code", "energy_above_hull_meV_per_atom": 24, "magnetic_order": "none"}, "notes_on_the_results": {"notes": ["Aligned by the mean electrostatic potential, HSE06's valence-band top lies 0.69 eV below r²SCAN's, and its conduction-band bottom 0.50 eV above r²SCAN's, whose gap is 2.53 eV with the supercell's settings. Unless it is said below, a deep level stays put while those edges move, so its depth changes by that edge's shift.", "The formation energies and levels are from single points in our DFT code with r²SCAN, at the same k-point, on the structures that VASP relaxed: the perfect cell's and the defect's at charges of +4, +3, +2, +1, 0 and −1. The elements' energies are our DFT code's too, as the chemical potentials are. The structures, the spins, the orbitals that decide which states count and the relaxation that follows a capture are VASP's. So are r²SCAN's own gap and band edges above, and the energy by which the perfect crystal traps a carrier, which therefore compares only roughly with the energies here. Any other structure's energy is VASP's, plus the two codes' difference at the nearest of those charges.", "At a charge of 0, it has 6 O at 1.87 to 1.93 Å, where Ga had 6 O at 1.88 to 2.15 Å. At a charge of −1, with three unpaired electrons and 87% of the atoms' spin on one Co, it has 6 O at 1.88 to 2.35 Å, where Ga had 6 O at 1.88 to 2.15 Å. At a charge of +1, with one unpaired electron and 73% of the atoms' spin on one Co, it has 6 O at 1.82 to 1.93 Å, where Ga had 6 O at 1.88 to 2.15 Å. At a charge of +2, with two unpaired electrons and 48% of the atoms' spin on one Co, it has 6 O at 1.78 to 1.91 Å, where Ga had 6 O at 1.88 to 2.15 Å. At a charge of +3, with three unpaired electrons and 49% of the atoms' spin on one Co and one O, it has 6 O at 1.78 to 1.96 Å, where Ga had 6 O at 1.88 to 2.15 Å.", "These energies put the crystal 9 meV per atom above its competing phases of other formulas, which is within the functional's error, so it is taken as level with them, which narrows the chemical potentials' range or fixes them.", "At a charge of +1 the defect can capture an electron from the conduction-band bottom, which frees 2.36 eV. The atoms then move, by 0.9 amu^½ Å in mass-weighted distance, and give 0.51 eV to phonons, so the emission peaks at 1.84 eV. Of that relaxation, 0.26 eV is the correction for the cell's size, mostly for the ions' polarisation beyond it. The motion and its forces are only those within the cell. By the forces that set off that motion, the phonons' mean energy is 86 meV. That makes the band 0.49 eV wide at half its height in the cold, and 0.51 eV at 300 K. The classical barrier to capture and the Huang–Rhys factor are too sensitive to the small forces that were left on the initial structure to be given. Any error in HSE06's gap passes into these energies. Stiff modes rule the phonons' mean energy, so a Huang–Rhys factor made from it would be a lower bound. This isn't the light of a transition within Co's own d or f shells, which wasn't calculated. The electron is taken from its band's edge, though by this method it first traps itself in this crystal, by 0.50 eV, which would lower the zero-phonon line by as much. In our tests in GaN, this method's emission peaks were 0.15 to 0.9 eV too low.", "Where Co has a partly filled d or f shell, its levels are less sure, since r²SCAN misplaces such a shell. At a charge of +4 a state with two unpaired electrons lay lowest in PBEsol, but had some of its charge in a band. So the one that was kept, with no unpaired electrons, may be an excited state, and that charge more stable than it seems.", "O₂ is taken as no richer than at 1000 K and 1 bar, and all else is at 0 K. With the Fermi level less than 1.06 eV above the valence-band top, or less than 0.83 eV below the conduction-band bottom, its energy is below zero, so it would form until it had pushed the Fermi level back.", "At a charge of +4, where it isn't stable, the last carriers may be the band's own, which only so small a cell holds near the defect. The level (+3/+2) lies inside r²SCAN's own valence band, and would leave the gap if it moved with that edge to HSE06's. The charge +2 is stable by only 0.08 eV, which is within this method's error, so it may not be stable at all. An electron that might trap itself beside it wasn't sought. Only the nearest neighbours are listed, so longer bonds may be left out. In such a compound of V, HSE06's gap may be too wide as well as too narrow, and the levels' depths err with it. The edges' error also passes into the formation energies of charged states, and of those with a shallow or localised carrier.", "The remaining notes are on the crystal's structure and ground state.", "The crystal lies 24 meV per atom above another structure of this formula, one built by analogy with a form of InVO₄, in space group Cmcm."]}, "run_times": {"this_property": ["Our DFT code, r²SCAN single point (12 atoms, 80 k-points): 9 s on 4 vCPUs (Intel Xeon).", "Our DFT code, HSE06 single point with band energies (12 atoms, 80 k-points, bands at 7 k-points): 1.8 min on 16 vCPUs (Intel Xeon).", "Our DFT code, r²SCAN single point with band energies (12 atoms, 196 k-points, bands at 4 k-points): 8 s on 4 vCPUs (Intel Xeon).", "Our DFT code, r²SCAN DFPT Γ-point phonons, permittivity and Born charges with their ground state (12 atoms, 108 k-points, further k-points of its own for the field's response): 27 s on 16 vCPUs (AMD EPYC).", "pydefect, finite-size charge corrections, 44 runs: 2 to 4 s each on 4 vCPUs, summing to 2.1 min.", "Our DFT code, r²SCAN single point, 7 runs (96 atoms, 1 k-point): from 23 s to 3.1 min (spin-polarised, charged cell) on 4 vCPUs (Intel Xeon), summing to 8.7 min.", "Its runs, timed or not, include those on the perfect crystal, and any on an element, but not those behind its hull of competing phases."]}}